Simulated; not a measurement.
{"formula": "NaCoVSe3", "space_group": "P2_1/m", "property": "magnetic ground state among collinear orders", "method": {"name": "r²SCAN", "program": "dft", "known_error": "On metals of V to Ni other than oxides and halides in our tests, it told rightly whether a magnet has a net moment or is an antiferromagnet in 82 of 96, made strong magnets' net moments 14% too large on average, and gave moments to 13 of 22 that have no magnetic order. Its competing phases and elements may have used any of our builds. Put on one zero, their energies agreed within 0.13 meV per atom in nine of ten, but about one magnetic run in fifty ended in another state."}, "notes": ["The moments are spins alone, and a site's is that within a sphere whose radius is about 0.4 of its atom's shortest bond.", "A label such as Se1 counts that element's sites, in the structure's order.", "Moments that are too large can reverse the polarisation's sign, as they do in iron.", "In our tests r²SCAN made most magnetic metals' net moments too large, a few by over half. A weak moment can be several times too large, and even a large one may not be real.", "Without a U, r²SCAN can turn an insulating sulfide or selenide with moments into a metal, as r²SCAN did GaV₄S₈ in our tests, though most such metals had no gap in HSE06 either."], "caution": "Some of these results are doubtful; see the notes after them.", "structure": {"cell": {"a": 7.782, "b": 3.595, "c": 9.317, "beta": 110.21}, "sites": [["Na", "2e", 0.2558, 0.25, 0.2287], ["Co", "2e", 0.4233, 0.25, 0.8985], ["V", "2e", 0.8107, 0.25, 0.3335], ["Se", "2e", 0.4084, 0.25, 0.6434], ["Se", "2e", 0.7506, 0.25, 0.0462], ["Se", "2e", 0.9422, 0.25, 0.6316]], "relaxed_in": "r²SCAN", "starting_structure": "a calculated one from the Open Quantum Materials Database"}, "values": {"magnetic_order": "ferrimagnetic", "kind_of_order_is_decided_in_this_method": true, "net_moment_μB_per_formula_unit": 0.75, "magnetisation_T": 0.072, "site_moments_μB": {"Co": 2.05, "V": -1.56, "Se1": 0.1, "Se2": 0.12, "Se3": 0.09}, "spin_polarisation_at_fermi_level_percent": -35, "list_of_orders": [{"order": "the ground state's order (spins opposed in none of the Co–Co pairs at 2.58 Å, all of the Co–V pairs at 2.92 Å, none of the V–V pairs at 3.90 Å and none at 6.83 Å)", "energy_meV_per_magnetic_atom": -157}, {"order": "spins opposed in none of the Co–Co pairs at 2.58 Å, all of the Co–V pairs at 2.92 Å, none of the V–V pairs at 3.90 Å and all at 6.83 Å", "energy_meV_per_magnetic_atom": -156}, {"order": "spins opposed in none of the Co–Co pairs at 2.58 Å, all of the Co–V pairs at 2.92 Å, all of the V–V pairs at 3.90 Å and none at 6.83 Å", "energy_meV_per_magnetic_atom": -146}, {"order": "spins opposed in all of the Co–Co pairs at 2.58 Å, all of the Co–V pairs at 2.92 Å, all of the V–V pairs at 3.90 Å and all at 6.83 Å", "energy_meV_per_magnetic_atom": -101}, {"order": "parallel spins (1.3 μB on Co)", "energy_meV_per_magnetic_atom": 0}]}, "ground_state": {"method": "r²SCAN", "program": "dft", "energy_above_hull_meV_per_atom": 24}, "notes_on_the_results": {"notes": ["By their coarse meshes of k-points, the list's energies can be several meV off.", "The polarisation is averaged over about 0.1 eV, and is negative since it favours the minority spin.", "Spins are parallel out to 2.58 Å, and opposed in all of the Co–V pairs at 2.92 Å and in none of the Co–Co pairs at 3.60 Å.", "This is the lowest state found from 41 collinear starts. The list's distances and energies, per Co or V atom, are from rougher runs with fewer k-points, on one structure close to the final one. With the two compared states relaxed and with the full k-points, this state lies 126 meV per Co or V atom below parallel spins. The list leaves out further states, from −62 up."]}}